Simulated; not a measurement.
{"formula": "Ag2ScAsSe4", "space_group": "Imma", "property": "orbital make-up of the electronic states", "method": {"name": "r²SCAN, with Löwdin's projections of the states", "program": "our DFT code", "known_error": "In our tests on 61 crystals, our DFT code and VASP agreed within 0.05 eV on a centre and 1 point on a share nine times in ten, but another choice of orbitals often changes a share by 10 to 60% of itself, and typically moves a centre by 0.1 eV, or by 0.3 for an early metal's d and 0.7 for a metal's p."}, "notes": ["Our DFT code projects the states on free atoms' orbitals, made orthogonal by Löwdin's method, and our own script averages over energy, so counts and shares are approximate.", "A shell's centre is the mean energy of the middle 80% of its filled states, over all its element's atoms, and its marks are the means around their 10% and 90% points. Its count includes its share of the bonds, so a formally empty shell has one too.", "Energies are from the valence-band top, and states are counted down to −12 eV, or −17 for Sc 3d, As 4s, As 4p and Se 4p. A shell may have gaps between its marks, so its centre is a mean and needn't be a level. Weight in a distant band can pull a mark far out, and the centre too.", "The shares of the highest filled and the lowest empty state are means over any states that are degenerate with them. Those within 0.3 eV can differ, since a flatter band nearby can outweigh that state.", "The rest of the states lies in shells that aren't named, such as most elements' outer s, or in no orbital, as between the atoms. Most metals' empty p shells aren't projected on, so their neighbours' counts and shares take in part of that weight.", "The d shell of Sc is wide enough to take in part of the neighbours' states, so its weight in the filled states can be too high.", "These states are calculated without spin–orbit coupling, which would split Se 4p.", "The remaining notes are on the crystal's structure and ground state.", "r²SCAN puts Cu's and Ag's filled d levels too high, so such a compound's gap is typically 0.6 to 1.1 eV too narrow, and can close."], "values": {"filled_shells": {"Ag 4d": {"electrons_per_atom": 9.9, "centre_eV": -3.86, "lower_mark_eV": -4.8, "upper_mark_eV": -2.3}, "Sc 3d": {"electrons_per_atom": 1.6, "centre_eV": null, "lower_mark_eV": null, "upper_mark_eV": -1.1}, "As 4s": {"electrons_per_atom": 1.9, "centre_eV": -10.72, "lower_mark_eV": -14.7, "upper_mark_eV": -2.6}, "As 4p": {"electrons_per_atom": 2.7, "centre_eV": null, "lower_mark_eV": null, "upper_mark_eV": -2.0}, "Se 4p": {"electrons_per_atom": 4.7, "centre_eV": -3.26, "lower_mark_eV": -5.5, "upper_mark_eV": -1.1}}, "shares_within_0.3_eV_of_the_valence_band_top_percent": {"Se 4p": 67, "Ag 4d": 13, "As 4s": 11, "Sc 3d": 4, "As 4p": 2, "the rest": 2}, "shares_within_0.3_eV_of_the_conduction_band_bottom_percent": {"As 4p": 50, "Se 4p": 11, "Sc 3d": 2, "Ag 4d": 1, "the rest": 36}, "shares_of_the_highest_filled_state_percent": {"Se 4p": 73, "Ag 4d": 13, "As 4s": 12, "the rest": 2}, "shares_of_the_lowest_empty_state_percent": {"As 4p": 59, "Se 4p": 4, "the rest": 37}}, "structure": {"cell": {"a": 7.867, "b": 7.882, "c": 11.195}, "sites": [["Ag", "4a", 0, 0, 0], ["Ag", "4c", 0.25, 0.25, 0.25], ["Sc", "4b", 0, 0, 0.5], ["As", "4d", 0.25, 0.25, 0.75], ["Se", "8h", 0, 0.0091, 0.7443], ["Se", "8i", 0.2388, 0.25, 0.5076]], "relaxed_in": "r²SCAN", "starting_structure": "a calculated one from the Alexandria database"}, "ground_state": {"method": "r²SCAN", "program": "our DFT code", "energy_above_hull_meV_per_atom": 62, "magnetic_order": "none"}, "notes_on_the_results": {"notes": ["Part of Sc 3d lies far down, among the s bands, which pull its lower mark down to −9.4 eV, and can pull its centre too, which comes out at −3.08 eV, so neither is given as a value.", "Part of As 4p lies far down, among the s bands, which pull its lower mark down to −11.0 eV, and can pull its centre too, which comes out at −4.80 eV, so neither is given as a value."]}, "run_times": {"this_property": ["Our DFT code, r²SCAN single point with density of states (16 atoms, 6×6×6 k-mesh, 10×10×10 k-mesh for the density of states): 56 s on 16 vCPUs (AMD EPYC)."]}}